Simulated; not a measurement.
{"material": "amorphous Hf₀.₉Sc₀.₁O₁.₉₅ on GaP", "family": "amorphous insulators on silicon, germanium and other cubic channels", "design": {"channel": "GaP", "host": "Hf", "guest": "Sc", "share": 0.1, "nitrogen": 0}, "what": "one periodic stack of amorphous Hf₀.₉Sc₀.₁O₁.₉₅ and GaP(001), with two interfaces", "formula": "Ga48Hf36Sc4O90P40", "method": "A stack is periodic, with two abrupt interfaces on GaP(001), and has no native oxide, interlayer, hydrogen or fixed charge. Both of the channel's faces end in Ga. The insulator has just enough extra anions to take the electrons of the faces' cut bonds. The insulator was melted and quenched between the faces by the learned potential PET-MAD, with every mass set to 25 u, under restraints that keep the channel whole, its back bonds free of anions, the anions apart and the film unpolarised. Then r²SCAN relaxed it for up to about eight steps at one k-point, with the channel's inner planes held, and lined up the two sides by the potentials at their atoms. The insulator's edges are medians over 6 cells of the glass alone, which PET-MAD quenched and r²SCAN relaxed. They are from PBE0 with 1/ε∞ of exact exchange, in one snapshot of PET-MAD's zero-point and 300 K vibrations. The channel's edges are HSE06's at r²SCAN's lattice, with the valence edge raised as spin–orbit coupling raises r²SCAN's. The code is our DFT code, but for the channel's lattice and spin–orbit shift and the glass's ε∞, which are VASP's.", "check_against_measurements": {"summary": "This method failed its check, against internal photoemission from one group on 12 channels and photoemission from seven groups on silicon. Between channels, a change in the insulator's conduction edge over the channel's valence edge was 0.68 eV off (root mean square), where 0.5 was allowed and predicting no change gives 0.70. A change of insulator was 0.69 eV off for electrons, against 0.64, and 0.87 for holes, against 0.92. Without silica, both were about twice as far off as predicting no change. Against internal photoemission, the conduction edges of insulators other than silica lay 0.5 eV too low on silicon, on average, and 0.5 eV too high on germanium. Barriers for holes were 0.7 eV too high on average, and Al₂O₃'s and HfO₂'s on silicon 0.9 to 2.3 eV too high. Nine of the alloy channels weren't compared, SiGe among them. The channel's gap, which the barrier for electrons subtracts, is unchecked, as are the density, the permittivity and the bonds.", "properties": {}}, "caveats": ["The potential feels no long-range field, and it sets where the ions near the interface end up, and so the interface's dipole. Melting eight pairs again in r²SCAN moved their mean barriers by up to 0.7 eV, and the standard errors leave that out.", "A stack has a gap if r²SCAN gives it over 0.3 eV at its one k-point. The others are averaged in, and the mean is unsound if they are the majority.", "By our own rule, a cell is partly crystallised if its cations' strongest Bragg peak is over half a perfect crystal's. Glassy ones have 0.15 to 0.4 of it, and some lie between.", "The hybrid's gaps of these glasses can miss those of real films by about 2 eV either way. Silica's is 9.9 eV against a measured 8.9 (Afanas'ev and Stesmans, 2000)."], "this_stack": {"electron_barrier_ev": 1.414, "hole_barrier_ev": 2.409, "r2scan_gap_at_one_k_point_ev": 2.382}, "mean_of_all_stacks": {"electron_barrier_ev": 1.496, "hole_barrier_ev": 2.329, "percent_with_a_gap": 100.0}, "partly_crystallised": false, "strongest_bragg_peak_of_the_cations": 0.495, "mean_atom_of_the_channel_faces": {"bonds_to_insulator_anions": 2.0, "bonds_to_insulator_cations": 0.062, "bonds_along_the_face": 0.0, "share_with_under_four_bonds": 0.0}, "largest_force_left_ev_angstrom": 0.116, "quench_ps": 14.1, "structure_from_learned_potential": {"lattice_angstrom": [[10.9, 0.0, 0.0], [0.0, 10.9, 0.0], [0.0, 0.0, 29.518]], "sites_fractional": [["Ga", 0.9849, 0.9948, 0.4594], ["Ga", 0.2828, 0.2679, 0.4618], ["Ga", 0.9905, 0.5032, 0.4572], ["Ga", 0.2668, 0.7618, 0.4612], ["Ga", 0.4789, 0.9948, 0.4702], ["Ga", 0.7775, 0.2618, 0.4652], ["Ga", 0.4844, 0.4962, 0.4743], ["Ga", 0.7792, 0.7743, 0.4633], ["P", 0.1318, 0.377, 0.4191], ["P", 0.3802, 0.1237, 0.4162], ["P", 0.127, 0.8771, 0.4182], ["P", 0.3798, 0.6208, 0.4182], ["P", 0.625, 0.3787, 0.4239], ["P", 0.8794, 0.132, 0.4131], ["P", 0.626, 0.8828, 0.422], ["P", 0.8799, 0.638, 0.4125], ["Ga", 0.0067, 0.2545, 0.3691], ["Ga", 0.2513, 0.0031, 0.3699], ["Ga", 0.0062, 0.7549, 0.3677], ["Ga", 0.2528, 0.5021, 0.3702], ["Ga", 0.5068, 0.2548, 0.372], ["Ga", 0.7479, 0.0015, 0.3708], ["Ga", 0.5055, 0.7527, 0.3726], ["Ga", 0.7474, 0.5012, 0.3722], ["P", 0.125, 0.125, 0.3231], ["P", 0.375, 0.375, 0.3231], ["P", 0.125, 0.625, 0.3231], ["P", 0.375, 0.875, 0.3231], ["P", 0.625, 0.125, 0.3231], ["P", 0.875, 0.375, 0.3231], ["P", 0.625, 0.625, 0.3231], ["P", 0.875, 0.875, 0.3231], ["Ga", 0.0, 0.0, 0.2769], ["Ga", 0.25, 0.25, 0.2769], ["Ga", 0.0, 0.5, 0.2769], ["Ga", 0.25, 0.75, 0.2769], ["Ga", 0.5, 0.0, 0.2769], ["Ga", 0.75, 0.25, 0.2769], ["Ga", 0.5, 0.5, 0.2769], ["Ga", 0.75, 0.75, 0.2769], ["P", 0.125, 0.375, 0.2308], ["P", 0.375, 0.125, 0.2308], ["P", 0.125, 0.875, 0.2308], ["P", 0.375, 0.625, 0.2308], ["P", 0.625, 0.375, 0.2308], ["P", 0.875, 0.125, 0.2308], ["P", 0.625, 0.875, 0.2308], ["P", 0.875, 0.625, 0.2308], ["Ga", 0.0, 0.25, 0.1846], ["Ga", 0.25, 0.0, 0.1846], ["Ga", 0.0, 0.75, 0.1846], ["Ga", 0.25, 0.5, 0.1846], ["Ga", 0.5, 0.25, 0.1846], ["Ga", 0.75, 0.0, 0.1846], ["Ga", 0.5, 0.75, 0.1846], ["Ga", 0.75, 0.5, 0.1846], ["P", 0.125, 0.125, 0.1385], ["P", 0.375, 0.375, 0.1385], ["P", 0.125, 0.625, 0.1385], ["P", 0.375, 0.875, 0.1385], ["P", 0.625, 0.125, 0.1385], ["P", 0.875, 0.375, 0.1385], ["P", 0.625, 0.625, 0.1385], ["P", 0.875, 0.875, 0.1385], ["Ga", 0.998, 0.9957, 0.0905], ["Ga", 0.2527, 0.2483, 0.0926], ["Ga", 0.9992, 0.4964, 0.0909], ["Ga", 0.2499, 0.754, 0.0948], ["Ga", 0.4999, 0.9953, 0.0896], ["Ga", 0.7608, 0.2396, 0.0916], ["Ga", 0.507, 0.4929, 0.0942], ["Ga", 0.7512, 0.7494, 0.0883], ["P", 0.124, 0.3654, 0.0458], ["P", 0.3716, 0.1242, 0.0439], ["P", 0.1314, 0.8735, 0.0453], ["P", 0.3746, 0.622, 0.0547], ["P", 0.6402, 0.3732, 0.0487], ["P", 0.8688, 0.1061, 0.0409], ["P", 0.6193, 0.8685, 0.0388], ["P", 0.8794, 0.6194, 0.0403], ["Ga", 0.0035, 0.2324, 0.9995], ["Ga", 0.2209, 0.0236, 0.9974], ["Ga", 0.0351, 0.7244, 0.9999], ["Ga", 0.2481, 0.5069, 0.0095], ["Ga", 0.5296, 0.2319, 0.0077], ["Ga", 0.7209, 0.0022, 0.986], ["Ga", 0.4921, 0.7222, 0.0012], ["Ga", 0.7429, 0.502, 0.9946], ["O", 0.8544, 0.3661, 0.6086], ["O", 0.1242, 0.2749, 0.6806], ["O", 0.9788, 0.1001, 0.5993], ["O", 0.506, 0.3168, 0.9539], ["Hf", 0.6642, 0.9091, 0.8659], ["O", 0.3944, 0.3638, 0.4959], ["O", 0.7068, 0.0809, 0.5957], ["O", 0.5088, 0.389, 0.7795], ["O", 0.5853, 0.3206, 0.5749], ["O", 0.6079, 0.1206, 0.97], ["O", 0.9854, 0.8067, 0.9513], ["Sc", 0.1879, 0.9365, 0.7263], ["Hf", 0.1455, 0.8033, 0.821], ["O", 0.2652, 0.7822, 0.6911], ["Hf", 0.9192, 0.8168, 0.6497], ["O", 0.364, 0.9099, 0.5806], ["Hf", 0.0998, 0.1945, 0.5559], ["Sc", 0.4167, 0.1041, 0.6777], ["O", 0.5215, 0.9419, 0.6514], ["Hf", 0.5206, 0.1891, 0.9027], ["O", 0.2522, 0.1914, 0.5167], ["Hf", 0.3803, 0.8797, 0.901], ["O", 0.0239, 0.9393, 0.6827], ["O", 0.0298, 0.152, 0.7422], ["Hf", 0.0867, 0.3588, 0.8395], ["O", 0.8281, 0.9795, 0.8441], ["O", 0.3874, 0.6029, 0.7894], ["O", 0.44, 0.1409, 0.6098], ["O", 0.3628, 0.2814, 0.7007], ["O", 0.951, 0.4709, 0.8696], ["O", 0.7514, 0.9039, 0.6869], ["O", 0.0707, 0.9315, 0.7808], ["O", 0.8604, 0.9084, 0.4914], ["O", 0.3354, 0.204, 0.8982], ["O", 0.4994, 0.5842, 0.5294], ["O", 0.1515, 0.6779, 0.7694], ["O", 0.1921, 0.5056, 0.7062], ["Hf", 0.3886, 0.4497, 0.8294], ["Hf", 0.2447, 0.3938, 0.6472], ["O", 0.0411, 0.3887, 0.7702], ["O", 0.4293, 0.5135, 0.6904], ["Hf", 0.4836, 0.7645, 0.7954], ["O", 0.528, 0.1641, 0.8287], ["O", 0.7544, 0.6984, 0.6477], ["Hf", 0.8322, 0.5232, 0.6473], ["O", 0.2118, 0.4781, 0.8687], ["O", 0.3908, 0.7499, 0.951], ["O", 0.1142, 0.1333, 0.9674], ["O", 0.5909, 0.8452, 0.5482], ["Hf", 0.2633, 0.6054, 0.9157], ["Sc", 0.5437, 0.5017, 0.5989], ["O", 0.2926, 0.6907, 0.6006], ["O", 0.7712, 0.6695, 0.5112], ["O", 0.5808, 0.9249, 0.8018], ["O", 0.6555, 0.4373, 0.6593], ["O", 0.7201, 0.4774, 0.8332], ["Hf", 0.8551, 0.336, 0.9055], ["Hf", 0.0215, 0.5631, 0.7361], ["Hf", 0.6613, 0.3107, 0.8185], ["Hf", 0.8835, 0.468, 0.5463], ["Hf", 0.8488, 0.6047, 0.8406], ["Hf", 0.7019, 0.0701, 0.712], ["O", 0.2664, 0.9806, 0.9393], ["O", 0.7691, 0.7523, 0.8715], ["O", 0.9284, 0.6118, 0.5925], ["Hf", 0.9215, 0.8662, 0.8957], ["O", 0.2283, 0.2484, 0.6006], ["O", 0.5252, 0.7308, 0.7285], ["O", 0.0562, 0.9755, 0.8702], ["Hf", 0.5348, 0.367, 0.7112], ["O", 0.2392, 0.6974, 0.5187], ["O", 0.9661, 0.6595, 0.6814], ["O", 0.4267, 0.5705, 0.8827], ["O", 0.5173, 0.7817, 0.8628], ["O", 0.4963, 0.0912, 0.5226], ["Hf", 0.719, 0.7218, 0.5713], ["Hf", 0.118, 0.6386, 0.5712], ["Hf", 0.4115, 0.7438, 0.5491], ["O", 0.1391, 0.4968, 0.6103], ["O", 0.0129, 0.3375, 0.5424], ["Hf", 0.531, 0.4834, 0.929], ["O", 0.2834, 0.0909, 0.7522], ["Sc", 0.0148, 0.1243, 0.6667], ["O", 0.7665, 0.9416, 0.9295], ["O", 0.8771, 0.2603, 0.8147], ["O", 0.3068, 0.9931, 0.8495], ["O", 0.7195, 0.5339, 0.5803], ["Hf", 0.5354, 0.0033, 0.5813], ["O", 0.3352, 0.8547, 0.779], ["O", 0.7112, 0.2347, 0.8839], ["O", 0.5274, 0.998, 0.8995], ["O", 0.5952, 0.5995, 0.9791], ["O", 0.3843, 0.4132, 0.6012], ["O", 0.0027, 0.7329, 0.8533], ["O", 0.8526, 0.4125, 0.4811], ["O", 0.699, 0.2997, 0.7487], ["Hf", 0.885, 0.2822, 0.7438], ["O", 0.0247, 0.0596, 0.5155], ["Hf", 0.601, 0.789, 0.6713], ["O", 0.3526, 0.4926, 0.9594], ["Hf", 0.3964, 0.2606, 0.5604], ["O", 0.8347, 0.8642, 0.5888], ["O", 0.5221, 0.0623, 0.7346], ["Hf", 0.9623, 0.07, 0.8086], ["O", 0.7283, 0.4647, 0.9322], ["O", 0.0332, 0.2566, 0.8952], ["O", 0.8951, 0.4394, 0.7042], ["O", 0.7844, 0.1685, 0.5166], ["O", 0.8922, 0.3291, 0.9701], ["Hf", 0.3189, 0.6285, 0.7243], ["Hf", 0.8564, 0.0288, 0.5497], ["O", 0.8148, 0.0832, 0.7621], ["Hf", 0.1789, 0.1146, 0.8951], ["O", 0.3943, 0.8531, 0.4885], ["Hf", 0.1934, 0.2529, 0.7455], ["O", 0.2596, 0.3519, 0.7982], ["O", 0.5955, 0.2084, 0.6741], ["O", 0.5435, 0.6955, 0.612], ["O", 0.2505, 0.0158, 0.6664], ["O", 0.1484, 0.6137, 0.973], ["O", 0.0792, 0.8042, 0.6061], ["O", 0.8928, 0.6201, 0.778], ["O", 0.1219, 0.1763, 0.824], ["O", 0.0247, 0.5677, 0.5148], ["Hf", 0.7048, 0.2575, 0.6195], ["O", 0.5218, 0.3676, 0.8691], ["Hf", 0.2448, 0.8569, 0.6283], ["Hf", 0.4263, 0.0438, 0.7956], ["O", 0.2542, 0.7561, 0.8743], ["O", 0.8381, 0.1824, 0.6798]]}, "structure_after_r2scan": {"lattice_angstrom": [[10.9, 0.0, 0.0], [0.0, 10.9, 0.0], [0.0, 0.0, 29.518]], "sites_fractional": [["Ga", 0.9797, 0.9953, 0.4595], ["Ga", 0.2782, 0.2693, 0.4613], ["Ga", 0.986, 0.5025, 0.4572], ["Ga", 0.2603, 0.7616, 0.4597], ["Ga", 0.4728, 0.9948, 0.4691], ["Ga", 0.7714, 0.264, 0.4644], ["Ga", 0.4793, 0.4977, 0.474], ["Ga", 0.7756, 0.7737, 0.4627], ["P", 0.1278, 0.3776, 0.4188], ["P", 0.3759, 0.125, 0.4156], ["P", 0.122, 0.8786, 0.4176], ["P", 0.3762, 0.6215, 0.4175], ["P", 0.62, 0.3796, 0.4233], ["P", 0.8758, 0.1333, 0.4132], ["P", 0.6226, 0.8829, 0.4216], ["P", 0.8769, 0.638, 0.4121], ["Ga", 0.0049, 0.2533, 0.369], ["Ga", 0.2494, 0.0021, 0.3696], ["Ga", 0.0044, 0.7541, 0.3676], ["Ga", 0.2511, 0.5011, 0.37], ["Ga", 0.5047, 0.2542, 0.3715], ["Ga", 0.7469, 0.0006, 0.3708], ["Ga", 0.5038, 0.7522, 0.3722], ["Ga", 0.7457, 0.4998, 0.372], ["P", 0.125, 0.125, 0.3231], ["P", 0.375, 0.375, 0.3231], ["P", 0.125, 0.625, 0.3231], ["P", 0.375, 0.875, 0.3231], ["P", 0.625, 0.125, 0.3231], ["P", 0.875, 0.375, 0.3231], ["P", 0.625, 0.625, 0.3231], ["P", 0.875, 0.875, 0.3231], ["Ga", 0.0, 0.0, 0.2769], ["Ga", 0.25, 0.25, 0.2769], ["Ga", 0.0, 0.5, 0.2769], ["Ga", 0.25, 0.75, 0.2769], ["Ga", 0.5, 0.0, 0.2769], ["Ga", 0.75, 0.25, 0.2769], ["Ga", 0.5, 0.5, 0.2769], ["Ga", 0.75, 0.75, 0.2769], ["P", 0.125, 0.375, 0.2308], ["P", 0.375, 0.125, 0.2308], ["P", 0.125, 0.875, 0.2308], ["P", 0.375, 0.625, 0.2308], ["P", 0.625, 0.375, 0.2308], ["P", 0.875, 0.125, 0.2308], ["P", 0.625, 0.875, 0.2308], ["P", 0.875, 0.625, 0.2308], ["Ga", 0.0, 0.25, 0.1846], ["Ga", 0.25, 0.0, 0.1846], ["Ga", 0.0, 0.75, 0.1846], ["Ga", 0.25, 0.5, 0.1846], ["Ga", 0.5, 0.25, 0.1846], ["Ga", 0.75, 0.0, 0.1846], ["Ga", 0.5, 0.75, 0.1846], ["Ga", 0.75, 0.5, 0.1846], ["P", 0.125, 0.125, 0.1385], ["P", 0.375, 0.375, 0.1385], ["P", 0.125, 0.625, 0.1385], ["P", 0.375, 0.875, 0.1385], ["P", 0.625, 0.125, 0.1385], ["P", 0.875, 0.375, 0.1385], ["P", 0.625, 0.625, 0.1385], ["P", 0.875, 0.875, 0.1385], ["Ga", 0.9972, 0.9961, 0.0902], ["Ga", 0.2516, 0.2489, 0.0924], ["Ga", 0.9981, 0.4973, 0.0906], ["Ga", 0.2486, 0.7553, 0.0945], ["Ga", 0.4992, 0.9963, 0.0895], ["Ga", 0.759, 0.2416, 0.091], ["Ga", 0.5056, 0.4943, 0.0939], ["Ga", 0.75, 0.7502, 0.0882], ["P", 0.1224, 0.3658, 0.0452], ["P", 0.3709, 0.1251, 0.0434], ["P", 0.1307, 0.875, 0.0441], ["P", 0.3727, 0.6228, 0.0541], ["P", 0.6379, 0.3754, 0.0473], ["P", 0.8671, 0.1064, 0.0402], ["P", 0.6175, 0.8693, 0.0384], ["P", 0.8774, 0.6208, 0.0398], ["Ga", 0.0027, 0.2323, 0.9988], ["Ga", 0.2203, 0.0268, 0.9962], ["Ga", 0.032, 0.7267, 0.9988], ["Ga", 0.2452, 0.5086, 0.0088], ["Ga", 0.5281, 0.2324, 0.0063], ["Ga", 0.7182, 0.0032, 0.9849], ["Ga", 0.4884, 0.7241, 0.0002], ["Ga", 0.737, 0.5079, 0.9934], ["O", 0.8427, 0.3713, 0.6072], ["O", 0.1142, 0.28, 0.6815], ["O", 0.9661, 0.1065, 0.5981], ["O", 0.4993, 0.3159, 0.9523], ["Hf", 0.6588, 0.9098, 0.8652], ["O", 0.3887, 0.3659, 0.4953], ["O", 0.6938, 0.0836, 0.5945], ["O", 0.5047, 0.3942, 0.778], ["O", 0.5733, 0.3237, 0.575], ["O", 0.6053, 0.121, 0.9684], ["O", 0.9812, 0.8075, 0.9496], ["Sc", 0.1716, 0.9354, 0.7238], ["Hf", 0.1445, 0.8163, 0.8214], ["O", 0.2582, 0.7886, 0.6897], ["Hf", 0.9076, 0.8191, 0.6479], ["O", 0.3512, 0.9133, 0.5773], ["Hf", 0.0877, 0.2011, 0.5547], ["Sc", 0.4014, 0.1046, 0.6767], ["O", 0.4979, 0.9404, 0.6496], ["Hf", 0.5154, 0.1908, 0.9005], ["O", 0.2415, 0.1969, 0.5162], ["Hf", 0.3752, 0.8788, 0.9], ["O", 0.0074, 0.9414, 0.6823], ["O", 0.0169, 0.1536, 0.7399], ["Hf", 0.0825, 0.3618, 0.8375], ["O", 0.8217, 0.9793, 0.8426], ["O", 0.3785, 0.6034, 0.7887], ["O", 0.4244, 0.1434, 0.6087], ["O", 0.3524, 0.2818, 0.7008], ["O", 0.9463, 0.4704, 0.868], ["O", 0.734, 0.9098, 0.6842], ["O", 0.0612, 0.9353, 0.7793], ["O", 0.8536, 0.9095, 0.4905], ["O", 0.3289, 0.2063, 0.8923], ["O", 0.492, 0.5866, 0.5289], ["O", 0.1426, 0.6873, 0.7677], ["O", 0.179, 0.5165, 0.7042], ["Hf", 0.3829, 0.4503, 0.8284], ["Hf", 0.2334, 0.4004, 0.6476], ["O", 0.0319, 0.3938, 0.7691], ["O", 0.4138, 0.5141, 0.6895], ["Hf", 0.4794, 0.7621, 0.7944], ["O", 0.5202, 0.1661, 0.8257], ["O", 0.7422, 0.7025, 0.6461], ["Hf", 0.8209, 0.5273, 0.6462], ["O", 0.2069, 0.4779, 0.8677], ["O", 0.386, 0.7537, 0.9506], ["O", 0.1136, 0.1362, 0.9657], ["O", 0.5806, 0.8494, 0.5474], ["Hf", 0.2573, 0.6047, 0.9148], ["Sc", 0.533, 0.5049, 0.5989], ["O", 0.2825, 0.6936, 0.5993], ["O", 0.7634, 0.6686, 0.5107], ["O", 0.5727, 0.9249, 0.8006], ["O", 0.6445, 0.4407, 0.6588], ["O", 0.7159, 0.4796, 0.831], ["Hf", 0.8498, 0.3353, 0.9038], ["Hf", 0.0117, 0.5696, 0.7354], ["Hf", 0.6564, 0.3123, 0.8165], ["Hf", 0.8711, 0.475, 0.5449], ["Hf", 0.8453, 0.6068, 0.8399], ["Hf", 0.692, 0.0758, 0.711], ["O", 0.2651, 0.9856, 0.9377], ["O", 0.7641, 0.7527, 0.8702], ["O", 0.9181, 0.6171, 0.5918], ["Hf", 0.9171, 0.8663, 0.894], ["O", 0.2134, 0.2552, 0.6002], ["O", 0.5145, 0.732, 0.7268], ["O", 0.0517, 0.9768, 0.868], ["Hf", 0.5226, 0.3687, 0.7099], ["O", 0.2311, 0.6986, 0.5173], ["O", 0.9538, 0.6642, 0.6806], ["O", 0.4212, 0.5709, 0.8818], ["O", 0.5123, 0.7825, 0.8618], ["O", 0.4861, 0.0933, 0.5211], ["Hf", 0.7073, 0.7255, 0.57], ["Hf", 0.1081, 0.6424, 0.5704], ["Hf", 0.4016, 0.7458, 0.5477], ["O", 0.128, 0.5012, 0.6098], ["O", 0.9998, 0.3425, 0.5403], ["Hf", 0.5254, 0.4836, 0.9279], ["O", 0.2749, 0.0861, 0.7496], ["Sc", 0.0094, 0.1265, 0.665], ["O", 0.7605, 0.9415, 0.9281], ["O", 0.864, 0.2612, 0.8114], ["O", 0.2932, 0.9867, 0.8472], ["O", 0.7083, 0.538, 0.5798], ["Hf", 0.5221, 0.0078, 0.5796], ["O", 0.3297, 0.8504, 0.7789], ["O", 0.7048, 0.2345, 0.8819], ["O", 0.5198, 0.0007, 0.897], ["O", 0.5916, 0.6028, 0.9769], ["O", 0.3724, 0.4179, 0.6011], ["O", 0.9995, 0.7361, 0.8514], ["O", 0.8434, 0.4169, 0.4795], ["O", 0.6891, 0.294, 0.7462], ["Hf", 0.8766, 0.287, 0.7408], ["O", 0.0173, 0.0607, 0.5155], ["Hf", 0.5875, 0.7932, 0.6697], ["O", 0.3497, 0.4942, 0.9587], ["Hf", 0.3828, 0.2663, 0.5604], ["O", 0.8238, 0.8673, 0.5871], ["O", 0.5115, 0.0625, 0.7328], ["Hf", 0.9509, 0.0723, 0.8058], ["O", 0.7252, 0.4641, 0.9313], ["O", 0.0277, 0.2527, 0.8911], ["O", 0.8837, 0.4453, 0.7035], ["O", 0.7755, 0.1719, 0.5161], ["O", 0.8916, 0.3223, 0.9671], ["Hf", 0.3072, 0.6348, 0.7243], ["Hf", 0.8471, 0.0316, 0.5488], ["O", 0.806, 0.0786, 0.7603], ["Hf", 0.1739, 0.1149, 0.8935], ["O", 0.3886, 0.8524, 0.4865], ["Hf", 0.1836, 0.2493, 0.7463], ["O", 0.254, 0.3562, 0.7956], ["O", 0.5822, 0.2101, 0.6721], ["O", 0.5314, 0.6986, 0.6107], ["O", 0.2287, 0.022, 0.6639], ["O", 0.1437, 0.6132, 0.9722], ["O", 0.0702, 0.8084, 0.6056], ["O", 0.8825, 0.6262, 0.7772], ["O", 0.1146, 0.1811, 0.818], ["O", 0.0158, 0.572, 0.5142], ["Hf", 0.6953, 0.2596, 0.6186], ["O", 0.518, 0.369, 0.8677], ["Hf", 0.2374, 0.8603, 0.6264], ["Hf", 0.4201, 0.0419, 0.7937], ["O", 0.2477, 0.7558, 0.8747], ["O", 0.8286, 0.1868, 0.678]]}, "definitions": "The barrier for holes is the channel's valence edge less the insulator's, and that for electrons is the insulator's conduction edge less the channel's. By our own rule, the glass's valence edge passes over one filled level for every 20 anions, which in oxides usually puts it 0.2 to 0.7 eV under the highest, and with nitrogen can put it further. Its conduction edge passes over up to as many empty levels that are spread over fewer than ten atoms.", "run_times": ["r²SCAN and HSE06 on the channel's crystal in our DFT code (8 atoms): 15 s on 16 vCPUs (AMD EPYC).", "melt, quench and vibrations of the glass with PET-MAD, 6 runs (106 atoms): 2,211 to 2,326 s each on 4 vCPUs (AMD EPYC).", "r²SCAN relaxation of the glass in our DFT code, 6 runs (106 atoms): 157 to 809 s each on 16 vCPUs (AMD EPYC, Intel Xeon).", "levels of the glass in our DFT code, once with HSE06 and twice with dielectric-dependent PBE0, 6 runs (106 atoms): 526 to 819 s each on 16 vCPUs (AMD EPYC, Intel Xeon).", "melt and quench of the insulator on the channel with PET-MAD, 10 runs (218 atoms): 744 to 1,340 s each on 16 vCPUs (AMD EPYC, Intel Xeon).", "r²SCAN relaxation of the stack in our DFT code, 10 runs (218 atoms): 202 to 871 s each on 16 vCPUs (AMD EPYC, Intel Xeon)."]}